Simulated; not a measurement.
{"material": "amorphous Al₀.₈Ga₀.₂O₁.₅ on monolayer MoSe₂", "family": "amorphous insulators on monolayer channels", "design": {"channel": "MoSe2", "host": "Al", "guest": "Ga", "share": 0.2, "nitrogen": 0}, "what": "one cell of amorphous Al₀.₈Ga₀.₂O₁.₅", "formula": "Al40Ga10O75", "method": "Quenched from the melt with the learned potential PET-MAD, which also gave the vibrations, and relaxed with its cell in r²SCAN (our DFT code). The gap with vibrations is from one snapshot, so its difference from the gap at rest is noisy. A gap is at Γ. It passes over one filled level for every 20 anions, and up to as many empty ones that are spread over fewer than ten atoms. Our DFT code is version 0.2.0, and VASP is version 6.6.1, in our patched build r10. PET-MAD gives forces in two ways, as the gradient of its energy and by a quicker direct prediction, which needn't agree with it. This cell was quenched with the gradient, and the glasses in the method's own check against measurements with the direct forces. The optical permittivity is from r²SCAN in VASP.", "check_against_measurements": {"summary": "This method failed its check, against 20 barriers for holes by photoemission on MoS₂ and WS₂ of one or more layers. A change of insulator was 1.31 eV off (root mean square), where 0.5 was allowed and predicting no change gives 1.28. The values were 1.0 eV off, and the worst, one each of TiO₂ and ZnO, 2.5 eV. Three changes of channel on silica were 0.95 eV off, against 0.57. Six conduction edges by internal photoemission were from 0.4 eV too low to 1.4 eV too high. These figures are from before hydrogen was tethered to the anions in the melt. The channel's gap, which the barrier for electrons subtracts, is unchecked, as are the density, the permittivity and the bonds.", "properties": {}}, "caveats": ["By our own rule, a cell is partly crystallised if its cations' strongest Bragg peak is over half a perfect crystal's. Glassy ones have 0.15 to 0.4 of it, and some lie between.", "The hybrid's gaps of these glasses can miss those of real films by about 2 eV either way. Silica's is 9.9 eV against a measured 8.9 (Afanas'ev and Stesmans, 2000)."], "quench_ps": 14.1, "partly_crystallised": false, "density_g_cm3": 3.535, "optical_permittivity_zz": 2.88, "gap_ev": {"r2scan": 4.053, "hse06": 5.166, "dielectric_dependent_pbe0": 6.899, "dielectric_dependent_pbe0_with_vibrations": 6.853}, "cations": {"Al": {"anions_around": 4.5, "median_bond_angstrom": 1.808}, "Ga": {"anions_around": 4.5, "median_bond_angstrom": 1.876}}, "largest_force_left_ev_angstrom": 0.032, "structure_from_learned_potential": {"lattice_angstrom": [[11.166, 0.0, 0.0], [0.0, 11.166, 0.0], [0.0, 0.0, 11.166]], "sites_fractional": [["Al", 0.6469, 0.3675, 0.869], ["O", 0.7779, 0.1297, 0.5491], ["O", 0.746, 0.8157, 0.8698], ["O", 0.4703, 0.4562, 0.5102], ["Al", 0.7824, 0.7539, 0.0135], ["O", 0.9424, 0.9713, 0.6915], ["O", 0.1965, 0.8526, 0.7481], ["Al", 0.5354, 0.4788, 0.1332], ["O", 0.9401, 0.2275, 0.3842], ["Ga", 0.557, 0.3705, 0.6208], ["Al", 0.7457, 0.7084, 0.584], ["O", 0.0399, 0.7545, 0.5768], ["O", 0.2675, 0.3623, 0.6378], ["Al", 0.933, 0.3429, 0.836], ["O", 0.2632, 0.5907, 0.4425], ["Al", 0.1594, 0.5077, 0.3574], ["O", 0.5554, 0.9857, 0.9054], ["O", 0.5813, 0.5561, 0.2714], ["O", 0.6418, 0.7115, 0.0842], ["O", 0.9032, 0.2047, 0.7614], ["O", 0.1216, 0.5286, 0.6198], ["Al", 0.478, 0.1178, 0.4972], ["O", 0.9592, 0.9102, 0.3582], ["Ga", 0.492, 0.0008, 0.0614], ["O", 0.8636, 0.6128, 0.6351], ["Al", 0.6544, 0.1105, 0.8574], ["O", 0.7495, 0.2599, 0.2838], ["O", 0.5512, 0.1586, 0.3669], ["Al", 0.6091, 0.2148, 0.2344], ["O", 0.346, 0.3692, 0.029], ["Al", 0.8353, 0.9408, 0.8132], ["Al", 0.7049, 0.9849, 0.5686], ["O", 0.3953, 0.6333, 0.6599], ["Al", 0.4624, 0.7694, 0.5964], ["Al", 0.4528, 0.2572, 0.0319], ["O", 0.3135, 0.816, 0.5206], ["Al", 0.28, 0.8396, 0.134], ["Al", 0.0177, 0.6311, 0.6773], ["O", 0.2649, 0.9664, 0.9216], ["O", 0.8718, 0.6307, 0.0273], ["Al", 0.325, 0.9466, 0.7716], ["Al", 0.2612, 0.5988, 0.1388], ["Al", 0.5749, 0.9912, 0.316], ["O", 0.6806, 0.2419, 0.7595], ["O", 0.1008, 0.1923, 0.6056], ["Al", 0.556, 0.5606, 0.4318], ["O", 0.2947, 0.5418, 0.8493], ["Al", 0.2254, 0.3532, 0.1373], ["O", 0.4852, 0.2187, 0.6192], ["Al", 0.8251, 0.4819, 0.5395], ["O", 0.2439, 0.2395, 0.2501], ["O", 0.9716, 0.0755, 0.1425], ["O", 0.2978, 0.727, 0.2454], ["O", 0.1282, 0.3752, 0.4414], ["Ga", 0.9132, 0.5865, 0.2584], ["O", 0.2168, 0.7239, 0.0346], ["Al", 0.3374, 0.7201, 0.3949], ["O", 0.4259, 0.8484, 0.0684], ["Al", 0.8033, 0.1552, 0.3943], ["O", 0.8045, 0.7043, 0.2876], ["O", 0.7112, 0.3669, 0.5654], ["O", 0.5345, 0.445, 0.7745], ["Al", 0.0941, 0.3666, 0.6149], ["O", 0.7947, 0.0566, 0.9258], ["Al", 0.0558, 0.9964, 0.2657], ["O", 0.8245, 0.876, 0.1165], ["Al", 0.6525, 0.6972, 0.2421], ["Al", 0.8876, 0.9924, 0.0353], ["O", 0.89, 0.4755, 0.3951], ["O", 0.9243, 0.3746, 0.6208], ["O", 0.7976, 0.4319, 0.848], ["O", 0.5796, 0.2331, 0.944], ["O", 0.4243, 0.5888, 0.0887], ["O", 0.2931, 0.0654, 0.6702], ["O", 0.1621, 0.4977, 0.0298], ["O", 0.3742, 0.1215, 0.0512], ["O", 0.6172, 0.7591, 0.6566], ["O", 0.2595, 0.4733, 0.2369], ["O", 0.158, 0.2392, 0.0286], ["O", 0.4501, 0.8762, 0.7199], ["O", 0.6971, 0.5895, 0.4928], ["Ga", 0.0049, 0.2328, 0.0854], ["Al", 0.1655, 0.6197, 0.9217], ["O", 0.9074, 0.3164, 0.9924], ["Ga", 0.3353, 0.2252, 0.6912], ["Al", 0.1778, 0.8266, 0.5952], ["Al", 0.5937, 0.8484, 0.799], ["O", 0.3287, 0.1144, 0.4525], ["O", 0.1112, 0.956, 0.5395], ["O", 0.6277, 0.8423, 0.2892], ["Ga", 0.8057, 0.8745, 0.2871], ["Ga", 0.2997, 0.0886, 0.2829], ["O", 0.5597, 0.9801, 0.5024], ["O", 0.1272, 0.0955, 0.3664], ["O", 0.9674, 0.9064, 0.9245], ["O", 0.7452, 0.0178, 0.3488], ["O", 0.5197, 0.3226, 0.1668], ["O", 0.605, 0.0724, 0.1603], ["O", 0.4171, 0.9774, 0.2653], ["O", 0.3115, 0.2378, 0.8508], ["O", 0.1039, 0.085, 0.8478], ["Al", 0.4955, 0.7146, 0.0249], ["Al", 0.1936, 0.086, 0.5275], ["O", 0.0704, 0.606, 0.2738], ["O", 0.4868, 0.7027, 0.4443], ["Ga", 0.2985, 0.5169, 0.5859], ["O", 0.694, 0.9851, 0.7293], ["Al", 0.881, 0.3545, 0.2918], ["O", 0.0866, 0.3691, 0.8028], ["Al", 0.0197, 0.1139, 0.7184], ["Al", 0.112, 0.9239, 0.8649], ["Al", 0.9627, 0.8905, 0.5329], ["Al", 0.4426, 0.5788, 0.7998], ["O", 0.0347, 0.3304, 0.216], ["O", 0.0571, 0.6634, 0.8235], ["O", 0.8025, 0.8544, 0.5377], ["O", 0.8344, 0.4603, 0.1809], ["O", 0.1866, 0.9548, 0.1879], ["Al", 0.0991, 0.2533, 0.3453], ["O", 0.6374, 0.4612, 0.0099], ["Ga", 0.8131, 0.4785, 0.0169], ["O", 0.5131, 0.7033, 0.8712], ["Al", 0.7994, 0.2578, 0.649], ["Al", 0.2396, 0.1273, 0.9454], ["Ga", 0.2296, 0.3886, 0.8949]]}, "structure_after_r2scan": {"lattice_angstrom": [[11.064, -0.063, -0.08], [-0.063, 11.178, -0.244], [-0.08, -0.244, 11.311]], "sites_fractional": [["Al", 0.6443, 0.3644, 0.8628], ["O", 0.7792, 0.1243, 0.5495], ["O", 0.75, 0.8153, 0.8701], ["O", 0.4694, 0.4527, 0.4989], ["Al", 0.783, 0.7498, 0.01], ["O", 0.9468, 0.9709, 0.6937], ["O", 0.1973, 0.8614, 0.7407], ["Al", 0.5162, 0.4732, 0.124], ["O", 0.9357, 0.2277, 0.3896], ["Ga", 0.5536, 0.3742, 0.6111], ["Al", 0.7469, 0.7057, 0.5819], ["O", 0.0377, 0.7534, 0.5734], ["O", 0.268, 0.3646, 0.639], ["Al", 0.935, 0.3441, 0.8442], ["O", 0.2614, 0.5877, 0.4411], ["Al", 0.1555, 0.5044, 0.3533], ["O", 0.559, 0.9866, 0.8974], ["O", 0.573, 0.5537, 0.2644], ["O", 0.6423, 0.7103, 0.0787], ["O", 0.9039, 0.2088, 0.7613], ["O", 0.1224, 0.531, 0.6237], ["Al", 0.4762, 0.1117, 0.5002], ["O", 0.9541, 0.911, 0.3567], ["Ga", 0.4911, 0.0027, 0.0447], ["O", 0.8636, 0.6132, 0.6375], ["Al", 0.6625, 0.1088, 0.852], ["O", 0.7413, 0.2563, 0.2963], ["O", 0.5375, 0.1477, 0.3651], ["Al", 0.6022, 0.2081, 0.2418], ["O", 0.3681, 0.3787, 0.0434], ["Al", 0.8414, 0.9388, 0.8141], ["Al", 0.7046, 0.9814, 0.5719], ["O", 0.3975, 0.6295, 0.6572], ["Al", 0.4636, 0.7646, 0.597], ["Al", 0.4665, 0.2571, 0.0299], ["O", 0.3152, 0.8127, 0.5226], ["Al", 0.2965, 0.849, 0.1562], ["Al", 0.0199, 0.6368, 0.678], ["O", 0.2718, 0.9774, 0.9127], ["O", 0.8686, 0.6255, 0.0259], ["Al", 0.3298, 0.9523, 0.7663], ["Al", 0.2565, 0.6036, 0.1361], ["Al", 0.5666, 0.9846, 0.3075], ["O", 0.6806, 0.2364, 0.7556], ["O", 0.1, 0.193, 0.6109], ["Al", 0.5558, 0.5564, 0.4237], ["O", 0.3001, 0.5486, 0.8507], ["Al", 0.255, 0.3385, 0.1489], ["O", 0.4821, 0.2228, 0.6157], ["Al", 0.8253, 0.4784, 0.5412], ["O", 0.2486, 0.2345, 0.2597], ["O", 0.9748, 0.0793, 0.1431], ["O", 0.2981, 0.7262, 0.2511], ["O", 0.1312, 0.3778, 0.4431], ["Ga", 0.9069, 0.582, 0.2675], ["O", 0.2204, 0.7349, 0.0431], ["Al", 0.3379, 0.7153, 0.3974], ["O", 0.4288, 0.8523, 0.0639], ["Al", 0.8008, 0.1511, 0.3978], ["O", 0.7988, 0.7027, 0.2839], ["O", 0.7108, 0.3635, 0.5671], ["O", 0.5344, 0.4437, 0.7676], ["Al", 0.093, 0.3691, 0.6208], ["O", 0.8, 0.0574, 0.9267], ["Al", 0.0495, 0.9973, 0.2667], ["O", 0.8279, 0.8755, 0.1134], ["Al", 0.6463, 0.6917, 0.2336], ["Al", 0.8902, 0.9921, 0.0354], ["O", 0.8886, 0.4742, 0.3982], ["O", 0.9245, 0.3738, 0.6189], ["O", 0.7965, 0.427, 0.854], ["O", 0.5865, 0.2295, 0.9389], ["O", 0.4206, 0.5982, 0.088], ["O", 0.2956, 0.0719, 0.6733], ["O", 0.164, 0.5124, 0.0195], ["O", 0.3784, 0.1284, 0.0459], ["O", 0.6199, 0.7554, 0.6568], ["O", 0.255, 0.4748, 0.2305], ["O", 0.1685, 0.2484, 0.036], ["O", 0.4524, 0.8743, 0.7187], ["O", 0.6974, 0.5829, 0.4911], ["Ga", 0.0117, 0.2373, 0.0885], ["Al", 0.1714, 0.6359, 0.9219], ["O", 0.915, 0.3173, 0.9954], ["Ga", 0.3371, 0.2328, 0.6965], ["Al", 0.1774, 0.8272, 0.5909], ["Al", 0.5967, 0.8454, 0.7982], ["O", 0.3254, 0.1025, 0.4559], ["O", 0.1111, 0.9535, 0.5341], ["O", 0.6196, 0.837, 0.283], ["Ga", 0.8002, 0.8726, 0.2812], ["Ga", 0.292, 0.0803, 0.2911], ["O", 0.5594, 0.9778, 0.5054], ["O", 0.1209, 0.0987, 0.371], ["O", 0.9735, 0.9105, 0.9235], ["O", 0.7386, 0.0166, 0.3414], ["O", 0.5284, 0.3177, 0.1694], ["O", 0.5945, 0.0664, 0.1611], ["O", 0.403, 0.9612, 0.2643], ["O", 0.3136, 0.2536, 0.8558], ["O", 0.1043, 0.0932, 0.8516], ["Al", 0.4944, 0.7159, 0.0205], ["Al", 0.1896, 0.0869, 0.5297], ["O", 0.0655, 0.6047, 0.2795], ["O", 0.4885, 0.6982, 0.4461], ["Ga", 0.2951, 0.515, 0.5804], ["O", 0.7002, 0.9818, 0.7301], ["Al", 0.874, 0.3502, 0.2951], ["O", 0.0863, 0.3742, 0.8041], ["Al", 0.0203, 0.1168, 0.722], ["Al", 0.1163, 0.9302, 0.861], ["Al", 0.9614, 0.8881, 0.5283], ["Al", 0.4453, 0.579, 0.7945], ["O", 0.027, 0.3271, 0.2263], ["O", 0.0649, 0.6792, 0.8215], ["O", 0.801, 0.8516, 0.5353], ["O", 0.827, 0.4543, 0.1844], ["O", 0.1835, 0.9564, 0.1951], ["Al", 0.0934, 0.2536, 0.3505], ["O", 0.6259, 0.4572, 0.006], ["Ga", 0.8051, 0.4751, 0.0231], ["O", 0.5161, 0.7053, 0.8684], ["Al", 0.7998, 0.2578, 0.6495], ["Al", 0.2436, 0.1367, 0.9413], ["Ga", 0.2273, 0.4025, 0.9001]]}, "run_times": ["r²SCAN and HSE06 on the channel in our DFT code, 2 runs (3 to 12 atoms): 10 to 58 s each on 16 vCPUs (AMD EPYC).", "melt and quench of the film with PET-MAD, 16 runs (162 atoms): 1,390 to 3,641 s each on 4 vCPUs (AMD EPYC, Intel Xeon).", "relaxation of the sheet on the film with PET-MAD and D3, 16 runs (198 atoms): 428 to 922 s each on 4 vCPUs (AMD EPYC, Intel Xeon).", "r²SCAN+rVV10 relaxation of the stack in our DFT code, 16 runs (198 atoms): 62 to 133 s each on 16 vCPUs (AMD EPYC).", "melt, quench and vibrations of the glass with PET-MAD, on its energy's gradient, 6 runs (125 atoms): 4,374 to 4,922 s each on 4 vCPUs (AMD EPYC).", "r²SCAN relaxation of the glass in our DFT code, 6 runs (125 atoms): 120 to 239 s each on 16 vCPUs (AMD EPYC, Intel Xeon).", "levels of the glass in our DFT code, once with HSE06 and twice with dielectric-dependent PBE0, 6 runs (125 atoms): 197 to 391 s each on 16 vCPUs (AMD EPYC, Intel Xeon)."]}